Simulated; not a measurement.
{"formula": "Mg10Si3O14(OH)4", "space_group": "Pnnm", "property": "relaxed structure and ground state", "method": {"name": "AM05", "program": "VASP 6.6.1", "in_general": "The crystal is relaxed with density functional theory in VASP, a plane-wave PAW code, using AM05, a GGA functional, with spin. DFT starts from a learned potential's guess (PET-MAD or PET-OMat) where that lies near the starting structure, and from the starting structure too where the guess goes far. A few collinear magnetic orders are tried wherever a moment survives, and the relaxation keeps the starting symmetry unless such an order lowers it. All this is at 0 K, for perfectly ordered crystals, without zero-point energy, spin–orbit coupling, a Hubbard U or long-range dispersion forces. VASP gives the energies, forces and stresses, and our own optimiser moves the atoms and the cell, with the stress corrected for the finite cutoff."}, "values": {"volume_Å3_per_atom": 8.99, "density_g_per_cm3": 3.27, "band_gap_eV": 5.12, "least_direct_gap_eV": 5.12, "magnetic_order": "none"}, "structure": {"cell": {"a": 5.125, "b": 14.018, "c": 8.762}, "sites": [["Mg", "4e", 0, 0, 0.3409], ["Mg", "4f", 0, 0.5, 0.3223], ["Mg", "4g", 0.3331, 0.1746, 0], ["Mg", "8h", 0.1569, 0.823, 0.1761], ["H", "8h", 0.0825, 0.1898, 0.3992], ["Si", "2a", 0, 0, 0], ["Si", "4g", 0.0154, 0.3765, 0], ["O", "4g", 0.0092, 0.2586, 0], ["O", "4g", 0.2943, 0.5872, 0], ["O", "4g", 0.3034, 0.921, 0], ["O", "8h", 0.0208, 0.2465, 0.342], ["O", "8h", 0.1449, 0.0733, 0.145], ["O", "8h", 0.1682, 0.4141, 0.1565]], "relaxed_in": "AM05", "starting_structure": "a published one from the Crystallography Open Database, whose coordinates are uncertain", "before_relaxation": {"space_group": "Pnn2", "cell": {"a": 5.109, "b": 14.024, "c": 8.733}, "sites": [["Mg", "2a", 0, 0, 0], ["Mg", "2a", 0, 0, 0.317], ["Mg", "2b", 0, 0.5, 0.3339], ["Mg", "2b", 0, 0.5, 0.9755], ["Mg", "4c", 0.1539, 0.176, 0.8383], ["Mg", "4c", 0.1642, 0.1775, 0.4873], ["Mg", "4c", 0.1721, 0.3269, 0.1572], ["H", "4c", 0.1, 0.8, 0.0625], ["H", "4c", 0.18, 0.73, 0.2125], ["Si", "2a", 0, 0, 0.6548], ["Si", "4c", 0.0141, 0.6234, 0.6574], ["O", "4c", 0.0048, 0.7402, 0.6555], ["O", "4c", 0.012, 0.7552, 0.0005], ["O", "4c", 0.022, 0.7505, 0.3174], ["O", "4c", 0.144, 0.924, 0.5094], ["O", "4c", 0.147, 0.9298, 0.8006], ["O", "4c", 0.153, 0.5855, 0.5026], ["O", "4c", 0.185, 0.5889, 0.8146], ["O", "4c", 0.1931, 0.5783, 0.1575], ["O", "4c", 0.2088, 0.9153, 0.1689]]}}, "measured": ["Measured at an unlisted temperature: a = 5.089 Å, b = 13.968 Å and c = 8.696 Å (Pacalo and Parise, American Mineralogist 77, 681, 1992; COD 9001445). That crystal was made under high pressure. The relaxed volume is 1.8% larger. In the measured cell, the relaxed fractional coordinates put every atom but H within 0.03 Å of its measured place, and every H within 0.13 Å. A measured place of H is often rough, above all where it was found with X-rays, which hardly see H and put it too near the atom that it is bonded to.", "The calculation began from the structure of COD 9007379 (Koch-Müller et al., Physics and Chemistry of Minerals, 2005)."], "notes_on_the_results": {"notes": ["Relaxed Mg₁₀Si₃O₁₄(OH)₄: space group Pnnm, 70 atoms in the primitive cell, 8.99 Å³ per atom, 3.27 g/cm³", "The crystal began in space group Pnn2 with 70 atoms in the primitive cell, and ended within 0.03 Å of this higher symmetry.", "Neighbours: Mg1, Mg2 and Mg3 have 6 O at 2.02 to 2.29 Å [MgO₆ octahedron, uneven bonds, angles 73 to 100°]. Mg4 has 6 O at 1.97 to 2.20 Å [MgO₆ octahedron, uneven bonds, angles 75 to 100°]. H has 1 O at 0.99 Å, and faces 1 O at 1.80 Å (O–H···O 178°). Si1 has 6 O (4 at 1.80 and 2 at 1.91 Å) [SiO₆ octahedron]. Si2 has 4 O (1 at 1.65, 2 at 1.66 and 1 at 1.67 Å) [SiO₄ tetrahedron]. O1 and O6 have 1 Si at 1.65 to 1.66 Å and 3 Mg at 2.04 to 2.14 Å. O2 has 1 Si at 1.67 Å and 2 Mg at 2.13 Å. O3 has 1 Si at 1.91 Å and 5 Mg (2 at 2.16, 2 at 2.20 and 1 at 2.29 Å). O4 has 1 H at 0.99 Å and 3 Mg (1 at 1.97, 1 at 1.98 and 1 at 2.02 Å). O5 has 1 Si at 1.80 Å and 4 Mg (1 at 2.11, 1 at 2.13 and 2 at 2.14 Å). The shortest Mg–Mg distance is 2.79 Å, Mg–Si 2.98 Å and Si–Si 3.47 Å.", "DFT ends in this structure both from the starting structure and from a learned potential's guess.", "Elemental O couldn't be calculated in AM05, so there is no formation energy.", "Magnetism: no moments survive from a start with parallel spins.", "Band gap (AM05): 5.12 eV, direct, at Γ."]}, "run_times": {"this_calculation": ["The learned potential PET-MAD, first guess at the structure, which DFT may not use (70 atoms): 20 s on 4 vCPUs (AMD EPYC).", "VASP, AM05 single point, 2 runs (70 atoms, 12 k-points, spin-polarised, light settings): 8.0 to 10 min each on 32 vCPUs (AMD EPYC).", "The learned potential PET-OMat, finite-difference Hessian to precondition DFT's relaxation, 3 runs (70 atoms): 22 to 33 s each on 4 vCPUs, summing to 88 s.", "VASP, AM05 relaxation, 3 runs (70 atoms): from 18 min (36 k-points, 3 steps) to 40 min (12 k-points, 10 steps) on 32 vCPUs (AMD EPYC), summing to 93 min.", "VASP, AM05 single point with band energies (70 atoms, 16 k-points, bands at 51 k-points): 15 min on 32 vCPUs (Intel Xeon).", "Together these used 68 vCPU-hours."]}}